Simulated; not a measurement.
{"formula": "TlCuAsCl6", "space_group": "C2", "property": "effective masses", "method": {"name": "r²SCAN+rVV10 without spin–orbit coupling or phonons, as the bare bands' conductivity masses, averaged over each edge's carriers at 300 K", "program": "The DFT code and BoltzTraP2 26.3.1"}, "notes": ["A carrier's mass is the harmonic mean over directions.", "The distance to the next band is the least at one k-point, among the states within 0.1 eV of the edge.", "The masses are averaged over magnetic domains.", "Spin–orbit coupling on its heavy atoms can change the masses markedly.", "The moments are held in their order, which a real crystal may have lost at 300 K. Another order, even of nearly the same energy, can halve or double a heavy mass.", "The remaining notes are on the crystal's structure and ground state.", "r²SCAN binds monovalent Cu in halides too weakly against divalent Cu and the metal, by 0.3 to 0.5 eV for each Cu atom in our tests against measurement. So it makes the real CuCl, CuBr and CuI unstable, and halides with less Cu too stable.", "Without a U, the gap in r²SCAN+rVV10 of a compound with moments on an open d shell can be several times too narrow.", "r²SCAN+rVV10 can choose the wrong magnetic order, or give one to a crystal that really has none."], "caution": "Some of these results are doubtful; see the notes after them.", "structure": {"cell": {"a": 7.391, "b": 10.426, "c": 6.333, "beta": 104.03}, "sites": [["Tl", "2a", 0, 0, 0], ["Cu", "2b", 0, 0.7521, 0.5], ["As", "2b", 0, 0.3909, 0.5], ["Cl", "4c", 0.1171, 0.6107, 0.7622], ["Cl", "4c", 0.1474, 0.2512, 0.7569], ["Cl", "4c", 0.2118, 0.9074, 0.6466]], "relaxed_in": "r²SCAN+rVV10", "starting_structure": "a calculated one from the Alexandria database"}, "values": {"electron_mass_mₑ": 11, "electron_masses_by_direction_mₑ": {"at 12° from the normal to the bc plane": 6.8, "along b": 11, "at 12° from c": 23}, "electron_density_of_states_mass_mₑ": 9.8, "effective_density_of_conduction_states_at_300_K_per_cm3": 7.7e+20, "distance_to_the_next_conduction_band_of_its_spin_eV": 2.2, "hole_mass_mₑ": 1.9, "hole_masses_by_direction_mₑ": {"at 4° from c": 1.2, "along b": 2.7, "at 4° from the normal to the bc plane": 2.8}, "hole_density_of_states_mass_mₑ": 3.2, "effective_density_of_valence_states_at_300_K_per_cm3": 1.4e+20, "distance_to_the_next_valence_band_of_its_spin_eV": 0.04}, "ground_state": {"method": "r²SCAN+rVV10", "program": "dft", "energy_above_hull_meV_per_atom": 67, "magnetic_order": "antiferromagnetic"}, "notes_on_the_results": {"notes": ["The gap of these bands, 0.80 eV, is well under HSE06's, 1.99, but HSE06 can overstate the gaps of such compounds, so either may be the nearer.", "The magnetic cell is twice as large as the crystal's primitive cell. That folds the bands, so the next band can be the same one, brought from another wavevector.", "The remaining notes are on the crystal's structure and ground state.", "The crystal's relaxation moved far from the starting structure."], "on_the_method": {"known_error": "We have no test on magnets or on bands as narrow as its electrons', whose masses depend strongly on the functional, and whose real carriers often hop as small polarons."}}, "run_times": {"this_property": ["r²SCAN+rVV10 single point with band energies, 6 runs (18 atoms, 90 k-points, spin-polarised): from 43 s (bands at 62 k-points) to 4.2 min (bands at 276 k-points) on 16 vCPUs, summing to 16 min.", "BoltzTraP2, band interpolation and Boltzmann transport (18 atoms, 8 bands, 571 irreducible k-points): 9 s on 4 vCPUs (AMD EPYC).", "Together these used 4.4 vCPU-hours."]}}